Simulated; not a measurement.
{"formula": "K2TiF6", "space_group": "P6_3mc", "property": "second-order optical susceptibility", "method": {"name": "r²SCAN perturbation theory to third order, for the electrons at low frequency with the ions held", "program": "The DFT code, with our own scripts for the figures over directions", "known_error": "In our tests on 17 crystals with gaps over 1.5 eV in r²SCAN, a main entry was typically 15% from the one measured with infrared light and at worst 3 times it, in NaNO₂, and small entries were far rougher."}, "notes": ["The response has local fields but no excitons, and keeps r²SCAN's own gap, which is about 5.5 eV on its k-mesh, though a mesh can miss the band edges.", "d is half of χ⁽²⁾, in Voigt's notation with x along a and z along c. Symmetry, and Kleinman's at low frequency, gives the entries that aren't listed, and all change sign in the inverted crystal.", "A powder's d is Kurtz and Perry's root mean square over orientations, which ignores phase matching. The largest d is a size, without its sign.", "Miller's ratio is the powder's d over the cube of the mean linear susceptibility.", "The remaining notes are on the crystal's structure and ground state.", "The gap of a halide in r²SCAN is typically 25 to 35% too narrow, by our tests."], "values": {"powder_d_pm_per_V": 0.08, "largest_d_with_pump_and_harmonic_polarised_alike_pm_per_V": 0.09, "light_polarised_for_that_d": "at θ = 55° from z, at any φ", "d_pm_per_V": {"d31": 0.08, "d33": 0.0}, "refractive_indices_for_light_polarised": {"across c": 1.486, "along c": 1.47}, "miller_ratio_pm_per_V": 0.046}, "measured": ["Measured on K2TiF6 (P-3m1): refractive index 1.476 (powder, at 589 nm, in the basal plane, grain immersion in white light).", "Measured on K2TiF6 (P-3m1): refractive index 1.456 (powder, at 589 nm, along c, grain immersion in white light).", "Measured on K2TiF6 (P-3m1): refractive index 1.475 (at 589 nm, in the basal plane, optical microscopy)."], "structure": {"cell": {"a": 5.784, "c": 9.248}, "sites": [["K", "2a", 0, 0, 0], ["K", "2b", "1/3", "2/3", 0.2263], ["Ti", "2b", "1/3", "2/3", 0.8389], ["F", "6c", 0.1758, 0.8242, 0.731], ["F", "6c", 0.4837, 0.5163, 0.9595]], "relaxed_in": "r²SCAN", "starting_structure": "a calculated one from the Materials Cloud three-dimensional crystals database, as copied in the data set Massive Atomic Diversity"}, "ground_state": {"method": "r²SCAN", "program": "dft", "energy_above_hull_meV_per_atom": 11, "magnetic_order": "none"}, "notes_on_the_results": {"notes": ["The remaining notes are on the crystal's structure and ground state.", "The crystal lies 11 meV per atom above another structure of this formula, a measured one (COD 2310962) in space group P-3m1."]}, "run_times": {"this_property": ["r²SCAN DFPT Raman tensors and χ⁽²⁾ with their ground state (18 atoms, 18 k-points, further k-points of its own for the field's response): 29 s on 16 vCPUs (AMD EPYC)."]}}